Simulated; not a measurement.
{"formula": "BaMo(BO3)2", "space_group": "P-1", "property": "phonon spectrum", "method": {"name": "harmonic phonons by finite displacements in r²SCAN+U", "program": "The DFT code for the forces and phonopy 4.13 for the interpolation, with our own scripts for the force constants and sums", "known_error": "In our tests of r²SCAN on magnetic insulators, mostly with a U, the highest optical frequency at Γ, without any longitudinal shift, was typically 1% from the measured one and at worst 35% (17 crystals), and the entropy, which lacks the spins' part, up to 22% too low (4)."}, "notes": ["The force constants are from frozen waves at 8 distinct wavevectors, on a superlattice that is at least 10 Å across.", "The LO–TO splitting is from Born charges and ε∞ found by perturbation theory with PBEsol+U, on the crystal as relaxed in PBEsol+U, with a U of 4.38 eV on Mo, so the longitudinal modes and the highest frequency are less sure than the rest.", "The optical frequencies at Γ are without the shift of the longitudinal modes.", "The sums over the modes are given whether or not the crystal survives to each temperature, and leave out anharmonicity, thermal expansion and the spins' part.", "An instability between the calculated wavevectors could be missed, as could a weak one to a uniform strain.", "The Debye temperature is that of a Debye spectrum with the same mean frequency, and can lie far from the usual one, which rests on the sound waves.", "The dispersion's lines are in the reciprocal axes of the conventional cell, and run from Γ up to the wave that doubles the primitive cell. A point with * is interpolated, which is least sure for the lowest branches, and can make a real mode imaginary. At ζ = 0 the longitudinal modes have their shift for that direction.", "Wavevectors q are in the reciprocal axes of the conventional cell.", "The remaining notes are on the crystal's structure and ground state.", "The gap in r²SCAN+U may be too narrow, but a U on Mo or W can also open a gap in a crystal that is really a metal.", "r²SCAN+U can choose the wrong magnetic order, or give one to a crystal that really has none.", "With a U, an order of the d orbitals can distort a crystal far more than it really does."], "caution": "Some of these results are doubtful; see the notes after them.", "values": {"has_imaginary_modes": false, "highest_frequency_cm-1": 1411, "optical_frequencies_at_gamma_cm-1": [93, 96, 100, 137, 154, 160, 211, 228, 240, 344, 354, 363, 371, 378, 406, 592, 603, 622, 633, 725, 742, 986, 1012, 1174, 1193, 1256, 1278], "highest_longitudinal_frequency_at_gamma_cm-1": 1409, "frequencies_at_zone_boundary_cm-1": {"q = (1/2, 0, 0)": [41, 65, 84, 98, 104, 142, 173, 177, 216, 232, 265, 278, 305, 334, 349, 360, 402, 414, 595, 614, 624, 661, 728, 735, 987, 988, 1193, 1272, 1273, 1347], "q = (1/2, 1/2, 0)": [44, 61, 84, 90, 122, 130, 176, 190, 214, 237, 259, 267, 290, 335, 349, 374, 385, 404, 601, 610, 645, 654, 725, 732, 987, 989, 1195, 1221, 1278, 1384], "q = (0, 1/2, 0)": [48, 70, 81, 89, 136, 137, 164, 196, 217, 217, 234, 272, 315, 318, 344, 375, 379, 426, 593, 620, 627, 636, 727, 732, 995, 999, 1188, 1190, 1284, 1398], "q = (0, 1/2, 1/2)": [49, 72, 81, 92, 106, 143, 161, 179, 214, 236, 238, 268, 325, 337, 339, 356, 390, 428, 602, 603, 631, 635, 725, 736, 995, 999, 1187, 1187, 1271, 1408], "q = (0, 0, 1/2)": [50, 59, 66, 70, 100, 107, 124, 133, 153, 215, 246, 261, 334, 357, 361, 381, 401, 435, 588, 607, 627, 628, 746, 758, 996, 1013, 1180, 1188, 1265, 1270], "q = (1/2, 1/2, 1/2)": [50, 69, 84, 89, 92, 136, 179, 191, 219, 235, 256, 263, 312, 333, 334, 378, 394, 406, 602, 609, 632, 662, 727, 735, 987, 990, 1198, 1218, 1270, 1380], "q = (1/2, 0, 1/2)": [58, 59, 82, 91, 132, 132, 182, 198, 210, 234, 257, 270, 297, 329, 352, 369, 399, 407, 595, 613, 646, 651, 727, 733, 985, 988, 1204, 1267, 1274, 1344]}, "dispersion_cm-1": {"(ζ, 0, 0)": {"ζ = 0": [0, 0, 0, 95, 99, 111, 137, 154, 160, 211, 228, 246, 345, 354, 371, 372, 406, 453, 592, 614, 623, 633, 729, 742, 986, 1012, 1193, 1254, 1278, 1315], "ζ = 1/4*": [46, 67, 70, 87, 125, 138, 142, 170, 186, 232, 237, 253, 323, 337, 355, 380, 394, 439, 603, 607, 623, 645, 728, 739, 984, 1002, 1192, 1262, 1277, 1332], "ζ = 1/2": [41, 65, 84, 98, 104, 142, 173, 177, 216, 232, 265, 278, 305, 334, 349, 360, 402, 414, 595, 614, 624, 661, 728, 735, 987, 988, 1193, 1272, 1273, 1347]}, "(0, ζ, 0)": {"ζ = 0": [0, 0, 0, 95, 96, 113, 137, 154, 160, 211, 229, 241, 354, 363, 369, 371, 406, 447, 592, 604, 627, 633, 728, 742, 987, 1012, 1180, 1193, 1278, 1391], "ζ = 1/4*": [41, 57, 81, 85, 101, 140, 157, 175, 179, 218, 237, 242, 332, 346, 358, 377, 393, 427, 602, 604, 627, 635, 726, 738, 987, 1008, 1184, 1192, 1280, 1396], "ζ = 1/2": [48, 70, 81, 89, 136, 137, 164, 196, 217, 217, 234, 272, 315, 318, 344, 375, 379, 426, 593, 620, 627, 636, 727, 732, 995, 999, 1188, 1190, 1284, 1398]}, "(0, 0, ζ)": {"ζ = 0": [0, 0, 0, 95, 99, 132, 137, 154, 160, 218, 228, 241, 349, 354, 364, 371, 406, 435, 592, 603, 622, 633, 742, 757, 996, 1012, 1174, 1193, 1257, 1278], "ζ = 1/4*": [33, 36, 62, 84, 88, 121, 130, 142, 160, 216, 239, 250, 341, 358, 361, 377, 404, 435, 590, 605, 623, 632, 744, 758, 996, 1013, 1177, 1191, 1260, 1275], "ζ = 1/2": [50, 59, 66, 70, 100, 107, 124, 133, 153, 215, 246, 261, 334, 357, 361, 381, 401, 435, 588, 607, 627, 628, 746, 758, 996, 1013, 1180, 1188, 1265, 1270]}}, "density_of_states": {"bin_width_cm-1": 100, "percent_of_modes": [14, 14, 12, 16, 4, 2, 11, 7, 0, 6, 1, 4, 6, 3, 0]}, "mean_frequency_cm-1": 500, "mean_frequency_by_element_cm-1": {"Ba": 88, "Mo": 247, "B": 892, "O": 480}, "debye_temperature_of_the_mean_frequency_K": 959, "widest_gap_cm-1": 222, "branch_groups": [{"branches": 12, "range_cm-1": [0, 278], "kinetic_energy_percent": {"O": 54, "Ba": 25, "Mo": 17}}, {"branches": 6, "range_cm-1": [290, 456], "kinetic_energy_percent": {"O": 76, "Mo": 15}}, {"branches": 4, "range_cm-1": [588, 662], "kinetic_energy_percent": {"O": 85, "B": 12}}, {"branches": 2, "range_cm-1": [723, 758], "kinetic_energy_percent": {"B": 74, "O": 26}}, {"branches": 2, "range_cm-1": [980, 1013], "kinetic_energy_percent": {"O": 98}}, {"branches": 4, "range_cm-1": [1174, 1411], "kinetic_energy_percent": {"B": 72, "O": 28}}], "zero_point_energy_meV_per_atom": 92.9, "vibrational_free_energy_meV_per_atom": {"50 K": 93, "100 K": 91, "200 K": 81, "298 K": 65, "600 K": -15, "1000 K": -172}, "vibrational_entropy_J_per_K_mol_atoms": {"50 K": 1.9, "100 K": 5.6, "200 K": 12.7, "298 K": 18.5, "600 K": 31.7, "1000 K": 43.2}, "isochoric_heat_capacity_J_per_K_mol_atoms": {"50 K": 3.5, "100 K": 7.6, "200 K": 12.9, "298 K": 16.2, "600 K": 21.3, "1000 K": 23.4}, "isochoric_specific_heat_at_298_K_J_per_g_K": 0.463, "mean_on_site_force_constant_N_per_m": {"Ba": 81, "Mo": 474, "B": 606, "O": 322}, "rms_displacement_along_one_axis_at_298_K_Å": {"Ba": 0.102, "Mo": 0.074, "B": 0.086, "O": 0.113}, "rms_displacement_along_one_axis_at_0_K_Å": {"Ba": 0.04, "Mo": 0.033, "B": 0.053, "O": 0.062}, "rms_displacement_by_axis_at_298_K_Å": {"Ba": {"a": 0.1, "b": 0.104, "c": 0.099}, "Mo": {"a": 0.063, "b": 0.063, "c": 0.088}, "B": {"a": 0.079, "b": 0.078, "c": 0.096}, "O": {"a": 0.101, "b": 0.102, "c": 0.128}}}, "structure": {"cell": {"a": 5.026, "b": 5.113, "c": 6.322, "alpha": 91.62, "beta": 111.6, "gamma": 119.34}, "sites": [["Ba", "1a", 0, 0, 0], ["Mo", "1g", 0, 0.5, 0.5], ["B", "2i", 0.462, 0.2264, 0.6999], ["O", "2i", 0.2284, 0.5505, 0.2912], ["O", "2i", 0.2457, 0.3155, 0.7012], ["O", "2i", 0.3977, 0.9395, 0.7209]], "relaxed_in": "r²SCAN+U (U = 2.7 eV on Mo)", "starting_structure": "a calculated one from the Alexandria database"}, "ground_state": {"method": "r²SCAN+U", "program": "dft", "energy_above_hull_meV_per_atom": 29, "magnetic_order": "antiferromagnetic"}, "notes_on_the_results": {"notes": ["The zone's boundary is listed only where a wave doubles the cell. The softest mode there has 53% of its kinetic energy on Ba, 29% on O and 16% on Mo. O moves furthest.", "The forces are those of its calculated antiferromagnetic order at 0 K.", "Its d or f orbitals are ordered, and how its modes split depends on which of their states the search found.", "The remaining notes are on the crystal's structure and ground state.", "The crystal's relaxation began in space group R-3 with 10 atoms in the primitive cell, and didn't keep that symmetry."]}, "run_times": {"this_property": ["r²SCAN+U single point, 153 runs (spin-polarised): from 15 s (20 atoms, 108 k-points) to 2.3 min (40 atoms, 54 k-points) on 16 vCPUs, summing to 2.2 h.", "PBEsol+U single point, 4 runs (20 atoms, spin-polarised): from 13 s (24 k-points, light settings) to 21 s (40 k-points) on 4 vCPUs (Intel Xeon), summing to 69 s.", "PBEsol+U single point (20 atoms, 168 k-points, spin-polarised): 21 s on 16 vCPUs (Intel Xeon).", "PBEsol+U search for the lowest filling of the orbitals, 2 runs (20 atoms, 18 k-points, spin-polarised, light settings): 14 to 82 s each on 4 vCPUs (Intel Xeon).", "PBEsol+U relaxation (20 atoms, 40 k-points, spin-polarised, 8 steps): 16 s on 16 vCPUs (Intel Xeon).", "PBEsol+U single point with band energies, 2 runs (20 atoms, 168 k-points, spin-polarised): 14 s (bands at 51 k-points) and 36 s (bands at 138 k-points) on 16 vCPUs.", "PBEsol+U DFPT permittivity and Born charges with their ground state (20 atoms, 80 k-points, further k-points of its own for the field's response, spin-polarised): 64 s on 16 vCPUs (Intel Xeon).", "phonopy, phonon spectrum and thermal properties from given force constants (10 atoms): 5 s on 4 vCPUs (AMD EPYC).", "phonopy, phonon density of states from given force constants (10 atoms): 3 s on 4 vCPUs (AMD EPYC).", "phonopy, phonon dispersion from given force constants (10 atoms): 2 s on 4 vCPUs (AMD EPYC).", "Together these used 37 vCPU-hours."]}}